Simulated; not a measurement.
{"formula": "La4SeS5", "space_group": "Immm", "property": "band gap", "method": {"name": "HSE06, without phonons or spin–orbit coupling, but for the values that name the coupling", "program": "dft", "known_error": "In our tests on 150 semiconductors to which it gave 1 to 4 eV, HSE06 missed the measured gap by 0.3 eV on average, and was up to about 1 eV too narrow in ionic ones."}, "notes": ["Coordinates of k are in the reciprocal axes of the conventional cell."], "structure": {"cell": {"a": 4.342, "b": 7.987, "c": 16.594}, "sites": [["La", "4g", 0, 0.2378, 0], ["La", "4i", 0, 0, 0.2885], ["Se", "2c", 0.5, 0.5, 0], ["S", "2b", 0, 0.5, 0.5], ["S", "8l", 0, 0.2698, 0.1679]], "relaxed_in": "r²SCAN+rVV10", "starting_structure": "a calculated one from the Alexandria database"}, "values": {"band_gap_eV": 1.52, "gap_type": "direct", "valence_top_at": "Γ", "conduction_bottom_at": "Γ", "least_direct_gap_eV": 1.52, "band_gap_with_spin_orbit_eV": 1.51}, "ground_state": {"method": "r²SCAN+rVV10", "program": "dft", "energy_above_hull_meV_per_atom": 107, "band_gap_eV": 1.13, "magnetic_order": "none"}, "notes_on_the_results": {"notes": ["The conduction bands are as low at the zone-boundary point k = (0, 0, 1), to within 0.01 eV.", "The gap with spin–orbit coupling is HSE06's, less the 0.01 eV that the coupling takes from the gap in r²SCAN on this structure."]}, "run_times": {"this_property": ["HSE06 single point with band energies (10 atoms, 48 k-points, bands at 3 k-points): 18 s on 16 vCPUs (AMD EPYC).", "r²SCAN single point, 2 runs (10 atoms): 10 s (40 k-points) and 13 s (135 k-points) on 4 vCPUs (AMD EPYC).", "r²SCAN single point with band energies, 2 runs (10 atoms, 40 k-points): 10 s (bands at 8 k-points) and 12 s (bands at 43 k-points) on 4 vCPUs (AMD EPYC).", "r²SCAN+SOC single point with band energies (10 atoms, 40 k-points, with a search for the band edges over many further k-points): 15 s on 16 vCPUs (AMD EPYC).", "Together these used 12 vCPU-minutes.", "Of these, the runs added for a study of the band edges with spin–orbit coupling (methods run: r²SCAN, r²SCAN+SOC) used 7.0 vCPU-minutes.", "A calculation may also rest on runs that weren't added for it."]}}